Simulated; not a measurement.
{"subject": "A step of wet etching: the Ta–O bond of TaO(OH)₂–OTaO(OH)₂, attacked in water by HF, with 4 further water molecules", "context": "The cluster is a free molecule that stands for one site of Ta₂O₅, with no lattice to hold it. A metal starts with at most four neighbours here, fewer than it has in many solids, and so may react far more easily than its film. Its levels include its uptake of water, which is taken to be fast, so they aren't like for like with a nonmetal's. It can take up only the case's own few waters, which it shares with any second metal, so it may still have too few. The etchant is met in dilute HF. Clusters and etchants are crossed systematically, so this needn't be a workable etch, and one step's rate isn't a film's etch rate.", "cluster_smiles": "[O]=[Ta]([OH])([OH])[O:2][Ta:1](=[O])([OH])[OH]", "etchant_smiles": "[FH:3]", "numbered_atoms": "1 is the centre, 2 leaves it, and 3 or an atom like it attacks. Protons on N, O, S and halogens are free to move, so the names are of the starting forms.", "total_charge": 0, "method": {"search": "A learned potential (OrbMol-v2), with a correction for the solvent that we fitted to DFT, searched at random for the complexes, intermediates and saddles, with protons passing directly or by way of the other molecules. It kept only paths on which the named etchant breaks the named bond, though a water may bind the centre too, and which leave the cluster's other bonds whole. So an attack by another of the molecules, on another bond or on a capping group may be faster. It also left out structures with a further bridge to a metal, which can be much lower. Most of that search ran on a quicker network that we taught to copy the potential, which then refined the lowest. A second search tried more of the waters on each metal, and other ways of sharing them and their protons, at the minima and saddles of the likelier paths, and a third did so again at those that then seemed to decide the barrier. DFT converged those that seemed clearly lower, and ωB97M-V chose among them. B3LYP-D4 binds each of a metal's ligands about 10 kJ/mol more weakly than ωB97M-V. That, and its liking for H₃O⁺, were then allowed for in choosing those forms, the paths and the side wells. All structures are closed shells, so no path by way of radicals, or of the solid's own electrons and holes, was searched.", "structures_and_vibrations": "B3LYP-D4 in PySCF, in a C-PCM continuum of water with SMD's radii (but at least 2 Å for metals), then converged the lowest candidates, followed each saddle downhill to both its ends by relaxations in short steps, and gave the vibrations, by differences of its forces. Its basis is def2-SVP on H to F, and def2-TZVP on heavier atoms without the main groups' f functions, with diffuse functions on N, chalcogens and halogens. Every structure, vibration and energy here is from DFT or beyond. ", "energies": "Final energies are single points by PySCF, in the def2-TZVPD basis with density fitting, in SMD's continuum of water at 25 °C, with SMD18's radii for Br and I and at least 2 Å for each metal. Elements past Kr have def2's scalar-relativistic core potentials, and there is no other relativity, no spin–orbit coupling and no counterpoise correction. The second continuum is C-PCM, with 1.2 times the van der Waals radii (1.32 Å for H, and at least 2.4 Å for metals) and no surface tensions. The values in a vacuum are on the same structures. There most ions with two or more negative charges don't bind their last electrons, which only the basis holds in. CCSD(T) is a composite estimate of its basis limit in a vacuum, with ωB97M-V's solvation energy added: Hartree–Fock in quadruple zeta, MP2's correlation extrapolated from triple and quadruple zeta (both by PySCF), and Psi4's DLPNO-CCSD(T) less its local MP2 in triple zeta, with its normal cut-offs, but for a tight one on pairs and looser ones on triples. The bases are jun-cc-pV(n+d)Z for H, B to F and Al to Cl, cc-pwCVnZ for the d block, and aug-cc-pwCVnZ less its highest diffuse shell for the heavier p block, with core potentials from Cu on. The d block's outer cores and the heavier p block's d shells are correlated, and other cores are frozen. On 14 small reactions of ours, the local approximation was 0.014 eV (0.6% of their mean size) from canonical CCSD(T) on average, and at most 0.04 eV (3%), and bound every complex a little too weakly.", "charges_and_bond_orders": "Charges, Wiberg's bond orders (both in intrinsic atomic orbitals) and frontier levels are ωB97M-V's in SMD. Atoms are numbered by their lines in that point's own structure, and angles are in degrees.", "free_energies": "A free energy adds to each method's energy the zero-point and thermal terms of a rigid rotor and harmonic oscillator, with Grimme's free-rotor entropy for soft modes, at 1 mol/L. Each state is the lowest arrangement that was found for it, with no symmetry number or entropy of conformers, so values are for one bond. Changes of conformer and of hydrogen bonds, the moves of protons away from an intermediate's centre or within the reactants' and products' complexes, and a metal's uptake of water are all taken to be fast.", "barriers_and_rates": "The barrier is the largest rise in free energy along the path, from the separate reactants, their complex, or any intermediate that is reached before that rise's top. B3LYP-D4, with estimated thermal terms, judges which minima off the path are so reached. But where such a minimum seemed deep enough to raise the barrier, and its way in lay within about 30 kJ/mol of that top, ωB97M-V at 25 °C settles it for all methods. Every method's barrier is along the path that is lowest by ωB97M-V, which needn't be its own lowest. Rates are Eyring's, with no tunnelling or recrossing. The continuum is that of pure water at 25 °C at every temperature, which is a rough stand-in for a hot or concentrated bath, and its own entropy is counted in the energy. Bringing molecules together costs a gas's entropy here, so a barrier from the separate reactants probably grows too fast with temperature, by roughly 15 kJ/mol in 100 K, and these rates give no reliable activation energy."}, "known_errors": "These calculations missed their check against measurements, in every method. On 31 measured rates of molecules in water, ωB97M-V's barriers are 13 kJ/mol (17%) off on average, which is over a hundredfold in rate. It orders 49 of 53 clearly different pairs of molecules' rates rightly, but its differences are about as far off as the measured ones are large. Against 19 etch rates of Si, Ge and their compounds, each taken as one site's barrier, it's 27 kJ/mol (30%) off, and orders only 16 of 21 clear pairs rightly, so it doesn't predict selectivities. Its 22 activation energies are 30 kJ/mol (51%) too low on average. No molecule tested an oxidation, fluoride's attack on Si, or any bond of Si or Ge but Si–O, and nothing tested HfO₂, ZrO₂, a low-k film or any III–V compound but AlN. For metals, ωB97M-V's barriers are 15 kJ/mol (29%) too low on average for eight exchanges on dissolved Al and Ga. Against nine etch rates of metals' oxides they are 44 (54%) too low, and order only 8 of 14 clear pairs rightly. In our own tests, three new searches in place of the one, with an earlier and less thorough way of following them up, moved 102 barriers by 4 kJ/mol (6%) on average, 13 of them by over 10, and by at most 26. Converging and vibrating the structures again in a triple-zeta basis on every atom moved 21 smaller cases' barriers by 1.2 kJ/mol (1.4%) on average, and by at most 4. The forces leave out the grid's response. Adding it, on a finer grid, moved 34 structures' free energies by 0.3 kJ/mol on average (0.4% of a typical barrier), and by at most 3.", "separate_reactants": {"about": "The zero of every level is the cluster alone at 1 mol/L, and the etchant together with its waters at 1 mol/L, each in the continuum. Its metal has taken up no more water there, so the other levels include any that it then binds.", "cluster": {"centre": "Ta6", "centre's_charge": 2.02, "centre's_neighbours": [{"atoms": "Ta6–O5", "group": "O(Ta), which leaves", "length_ang": 1.925, "bond_order": 0.86, "charge": -0.82, "hydrogen_bonds_accepted": 0}, {"atoms": "Ta6–O7", "group": "O", "length_ang": 1.758, "bond_order": 1.72, "charge": -0.82, "hydrogen_bonds_accepted": 0, "angle_from_the_leaving_atom": 108}, {"atoms": "Ta6–O8", "group": "OH", "length_ang": 1.923, "bond_order": 0.92, "charge": -0.82, "hydrogen_bonds_accepted": 0, "angle_from_the_leaving_atom": 110}, {"atoms": "Ta6–O9", "group": "OH", "length_ang": 1.923, "bond_order": 0.91, "charge": -0.82, "hydrogen_bonds_accepted": 0, "angle_from_the_leaving_atom": 110}], "highest_filled_eV": -11.182, "lowest_empty_eV": 0.544}, "etchant_with_its_waters": {"molecules": "HF + 4 H₂O", "highest_filled_eV": -11.544, "imaginary_modes_counted_as_real_per_cm": ["13i"]}}, "mechanism": "binding first: the metal takes a new group, beside its waters or in place of one, and the bond breaks afterwards", "lowest_path_found": [{"point": "the reactants' complex", "molecules": "Ta₂H₁₃O₁₁⁺ + F⁻", "free_energy_at_25_C_kJ_per_mol": {"ωB97M-V": -95.6, "PBE0-D3(BJ)": -68.6, "r²SCAN-D4": -95.5, "LC-ωPBE-D3(BJ)": -97.1, "ωB97M-V in C-PCM": -142.4}, "energy_without_thermal_terms_by_ωB97M-V_kJ_per_mol": -168.6, "centre": "Ta6", "centre's_charge": 1.99, "centre's_neighbours": [{"atoms": "Ta6–O5", "group": "O(Ta), which leaves", "length_ang": 1.982, "bond_order": 0.71, "charge": -0.79, "hydrogen_bonds_accepted": 0}, {"atoms": "Ta6–O7", "group": "OH", "length_ang": 2.021, "bond_order": 0.67, "charge": -0.83, "hydrogen_bonds_accepted": 1, "angle_from_the_leaving_atom": 86}, {"atoms": "Ta6–O8", "group": "OH", "length_ang": 1.895, "bond_order": 1.04, "charge": -0.8, "hydrogen_bonds_accepted": 0, "angle_from_the_leaving_atom": 91}, {"atoms": "Ta6–O9", "group": "OH", "length_ang": 1.944, "bond_order": 0.89, "charge": -0.81, "hydrogen_bonds_accepted": 0, "angle_from_the_leaving_atom": 96}, {"atoms": "Ta6–O11", "group": "OH", "length_ang": 1.971, "bond_order": 0.82, "charge": -0.85, "hydrogen_bonds_accepted": 0, "angle_from_the_leaving_atom": 167}, {"atoms": "Ta6–O12", "group": "OH₂", "length_ang": 2.32, "bond_order": 0.28, "charge": -0.72, "hydrogen_bonds_accepted": 0, "angle_from_the_leaving_atom": 80}]}, {"point": "saddle 1", "what": "Between the two ends of its descents, Ta6–F10 forms and H19 moves from F10 to O1.", "unstable_mode_per_cm": "58i", "that_mode_mostly_changes": ["Ta6–F10"], "free_energy_at_25_C_kJ_per_mol": {"ωB97M-V": -69.9, "PBE0-D3(BJ)": -48.9, "r²SCAN-D4": -69.9, "LC-ωPBE-D3(BJ)": -71.0, "ωB97M-V in C-PCM": -119.6}, "energy_without_thermal_terms_by_ωB97M-V_kJ_per_mol": -127.6, "centre": "Ta6", "centre's_charge": 2.03, "centre's_neighbours": [{"atoms": "Ta6–O5", "group": "O(Ta), which leaves", "length_ang": 1.933, "bond_order": 0.85, "charge": -0.79, "hydrogen_bonds_accepted": 0}, {"atoms": "Ta6–O7", "group": "OH", "length_ang": 2.008, "bond_order": 0.69, "charge": -0.83, "hydrogen_bonds_accepted": 1, "angle_from_the_leaving_atom": 83}, {"atoms": "Ta6–O8", "group": "OH", "length_ang": 1.957, "bond_order": 0.83, "charge": -0.85, "hydrogen_bonds_accepted": 0, "angle_from_the_leaving_atom": 89}, {"atoms": "Ta6–O9", "group": "OH", "length_ang": 1.941, "bond_order": 0.9, "charge": -0.82, "hydrogen_bonds_accepted": 0, "angle_from_the_leaving_atom": 161}, {"atoms": "Ta6–F10", "group": "FH", "length_ang": 3.3, "bond_order": 0.03, "charge": -0.6, "hydrogen_bonds_accepted": 0, "angle_from_the_leaving_atom": 69}, {"atoms": "Ta6–O11", "group": "OH", "length_ang": 1.883, "bond_order": 1.05, "charge": -0.79, "hydrogen_bonds_accepted": 0, "angle_from_the_leaving_atom": 99}], "other_changing_bonds": [{"atoms": "O1–H19", "length_ang": 1.375, "bond_order": 0.28}, {"atoms": "F10–H19", "length_ang": 1.028, "bond_order": 0.53}], "other_imaginary_modes_counted_as_real_per_cm": ["28i"]}, {"point": "intermediate 1", "what": "an intermediate with the bond whole, and a new group other than water on the metal", "molecules": "Ta₂H₁₁O₁₀F + H₂O", "free_energy_at_25_C_kJ_per_mol": {"ωB97M-V": -137.8, "PBE0-D3(BJ)": -106.7, "r²SCAN-D4": -133.9, "LC-ωPBE-D3(BJ)": -136.6, "ωB97M-V in C-PCM": -189.7}, "energy_without_thermal_terms_by_ωB97M-V_kJ_per_mol": -213.4, "centre": "Ta6", "centre's_charge": 2.03, "centre's_neighbours": [{"atoms": "Ta6–O5", "group": "O(Ta), which leaves", "length_ang": 1.897, "bond_order": 0.97, "charge": -0.8, "hydrogen_bonds_accepted": 0}, {"atoms": "Ta6–O7", "group": "OH₂", "length_ang": 2.258, "bond_order": 0.32, "charge": -0.73, "hydrogen_bonds_accepted": 0, "angle_from_the_leaving_atom": 84}, {"atoms": "Ta6–O8", "group": "OH", "length_ang": 1.968, "bond_order": 0.81, "charge": -0.81, "hydrogen_bonds_accepted": 1, "angle_from_the_leaving_atom": 94}, {"atoms": "Ta6–O9", "group": "OH", "length_ang": 1.928, "bond_order": 0.92, "charge": -0.8, "hydrogen_bonds_accepted": 0, "angle_from_the_leaving_atom": 99}, {"atoms": "Ta6–F10", "group": "F", "length_ang": 1.979, "bond_order": 0.6, "charge": -0.59, "hydrogen_bonds_accepted": 0, "angle_from_the_leaving_atom": 164}, {"atoms": "Ta6–O11", "group": "OH", "length_ang": 1.991, "bond_order": 0.75, "charge": -0.82, "hydrogen_bonds_accepted": 1, "angle_from_the_leaving_atom": 89}]}, {"point": "saddle 2", "what": "Between the two ends of its descents, H21 moves from O11 to O5 and H26 moves from O14 to O11.", "unstable_mode_per_cm": "538i", "that_mode_mostly_changes": ["O5–H21", "O11–H21"], "free_energy_at_25_C_kJ_per_mol": {"ωB97M-V": -72.9, "PBE0-D3(BJ)": -46.3, "r²SCAN-D4": -76.5, "LC-ωPBE-D3(BJ)": -74.6, "ωB97M-V in C-PCM": -111.4}, "energy_without_thermal_terms_by_ωB97M-V_kJ_per_mol": -145.3, "centre": "Ta6", "centre's_charge": 1.96, "centre's_neighbours": [{"atoms": "Ta6–O5", "group": "O(Ta), which leaves", "length_ang": 2.069, "bond_order": 0.56, "charge": -0.85, "hydrogen_bonds_accepted": 1}, {"atoms": "Ta6–O7", "group": "OH", "length_ang": 2.03, "bond_order": 0.64, "charge": -0.85, "hydrogen_bonds_accepted": 1, "angle_from_the_leaving_atom": 84}, {"atoms": "Ta6–O8", "group": "OH₂", "length_ang": 2.351, "bond_order": 0.24, "charge": -0.76, "hydrogen_bonds_accepted": 0, "angle_from_the_leaving_atom": 84}, {"atoms": "Ta6–O9", "group": "OH", "length_ang": 1.959, "bond_order": 0.85, "charge": -0.83, "hydrogen_bonds_accepted": 0, "angle_from_the_leaving_atom": 167}, {"atoms": "Ta6–F10", "group": "F", "length_ang": 1.973, "bond_order": 0.61, "charge": -0.59, "hydrogen_bonds_accepted": 0, "angle_from_the_leaving_atom": 87}, {"atoms": "Ta6–O14", "group": "O", "length_ang": 1.798, "bond_order": 1.53, "charge": -0.82, "hydrogen_bonds_accepted": 1, "angle_from_the_leaving_atom": 94}], "other_changing_bonds": [{"atoms": "O5–H21", "length_ang": 1.329, "bond_order": 0.31}, {"atoms": "O11–H21", "length_ang": 1.13, "bond_order": 0.51}, {"atoms": "O14–H26", "length_ang": 1.64, "bond_order": 0.14}]}, {"point": "intermediate 2", "what": "an intermediate with the bond whole, and a new group other than water on the metal", "molecules": "Ta₂H₁₁O₁₀F + H₂O", "free_energy_at_25_C_kJ_per_mol": {"ωB97M-V": -114.8, "PBE0-D3(BJ)": -80.2, "r²SCAN-D4": -110.0, "LC-ωPBE-D3(BJ)": -113.1, "ωB97M-V in C-PCM": -157.6}, "energy_without_thermal_terms_by_ωB97M-V_kJ_per_mol": -194.7, "centre": "Ta6", "centre's_charge": 2.04, "centre's_neighbours": [{"atoms": "Ta6–O5", "group": "OH(Ta), which leaves", "length_ang": 2.17, "bond_order": 0.41, "charge": -0.81, "hydrogen_bonds_accepted": 0}, {"atoms": "Ta6–O7", "group": "OH", "length_ang": 1.934, "bond_order": 0.91, "charge": -0.81, "hydrogen_bonds_accepted": 0, "angle_from_the_leaving_atom": 178}, {"atoms": "Ta6–O8", "group": "OH", "length_ang": 1.989, "bond_order": 0.75, "charge": -0.83, "hydrogen_bonds_accepted": 1, "angle_from_the_leaving_atom": 84}, {"atoms": "Ta6–O9", "group": "OH", "length_ang": 1.913, "bond_order": 0.98, "charge": -0.8, "hydrogen_bonds_accepted": 0, "angle_from_the_leaving_atom": 86}, {"atoms": "Ta6–F10", "group": "F", "length_ang": 1.987, "bond_order": 0.59, "charge": -0.6, "hydrogen_bonds_accepted": 0, "angle_from_the_leaving_atom": 83}, {"atoms": "Ta6–O11", "group": "OH", "length_ang": 1.997, "bond_order": 0.74, "charge": -0.83, "hydrogen_bonds_accepted": 1, "angle_from_the_leaving_atom": 86}]}, {"point": "saddle 3", "what": "Between the two ends of its descents, Ta6–O5 breaks.", "unstable_mode_per_cm": "18i", "that_mode_mostly_changes": ["O5–Ta6"], "free_energy_at_25_C_kJ_per_mol": {"ωB97M-V": -71.5, "PBE0-D3(BJ)": -46.8, "r²SCAN-D4": -70.3, "LC-ωPBE-D3(BJ)": -69.2, "ωB97M-V in C-PCM": -101.0}, "energy_without_thermal_terms_by_ωB97M-V_kJ_per_mol": -148.7, "centre": "Ta6", "centre's_charge": 1.97, "centre's_neighbours": [{"atoms": "Ta6–O5", "group": "OH(Ta), which leaves", "length_ang": 3.12, "bond_order": 0.04, "charge": -0.78, "hydrogen_bonds_accepted": 0}, {"atoms": "Ta6–O7", "group": "OH", "length_ang": 2.006, "bond_order": 0.69, "charge": -0.83, "hydrogen_bonds_accepted": 1, "angle_from_the_leaving_atom": 82}, {"atoms": "Ta6–O8", "group": "O", "length_ang": 1.764, "bond_order": 1.71, "charge": -0.81, "hydrogen_bonds_accepted": 0, "angle_from_the_leaving_atom": 174}, {"atoms": "Ta6–O9", "group": "OH", "length_ang": 2.035, "bond_order": 0.63, "charge": -0.85, "hydrogen_bonds_accepted": 1, "angle_from_the_leaving_atom": 76}, {"atoms": "Ta6–F10", "group": "F", "length_ang": 2.012, "bond_order": 0.54, "charge": -0.59, "hydrogen_bonds_accepted": 1, "angle_from_the_leaving_atom": 79}, {"atoms": "Ta6–O11", "group": "OH", "length_ang": 1.959, "bond_order": 0.84, "charge": -0.85, "hydrogen_bonds_accepted": 0, "angle_from_the_leaving_atom": 68}]}, {"point": "the products' complex", "molecules": "TaH₈O₆⁺ + TaH₅O₅F⁻", "free_energy_at_25_C_kJ_per_mol": {"ωB97M-V": -104.0, "PBE0-D3(BJ)": -73.7, "r²SCAN-D4": -103.3, "LC-ωPBE-D3(BJ)": -105.2, "ωB97M-V in C-PCM": -153.6}, "energy_without_thermal_terms_by_ωB97M-V_kJ_per_mol": -175.4, "centre": "Ta6", "centre's_charge": 2.04, "centre's_neighbours": [{"atoms": "Ta6–O5", "group": "OH₂(Ta), which leaves", "length_ang": 4.057, "bond_order": 0, "charge": -0.72, "hydrogen_bonds_accepted": 0}, {"atoms": "Ta6–O7", "group": "OH", "length_ang": 2.029, "bond_order": 0.67, "charge": -0.82, "hydrogen_bonds_accepted": 1}, {"atoms": "Ta6–O8", "group": "OH", "length_ang": 1.966, "bond_order": 0.83, "charge": -0.84, "hydrogen_bonds_accepted": 0}, {"atoms": "Ta6–O9", "group": "OH", "length_ang": 2.021, "bond_order": 0.67, "charge": -0.82, "hydrogen_bonds_accepted": 1}, {"atoms": "Ta6–F10", "group": "F", "length_ang": 1.972, "bond_order": 0.62, "charge": -0.58, "hydrogen_bonds_accepted": 0}, {"atoms": "Ta6–O11", "group": "OH", "length_ang": 1.998, "bond_order": 0.73, "charge": -0.82, "hydrogen_bonds_accepted": 1}, {"atoms": "Ta6–O14", "group": "OH", "length_ang": 1.954, "bond_order": 0.86, "charge": -0.83, "hydrogen_bonds_accepted": 0}]}], "barrier": {"at_25_C_kJ_per_mol": {"ωB97M-V": 66.3, "PBE0-D3(BJ)": 60.4, "r²SCAN-D4": 63.6, "LC-ωPBE-D3(BJ)": 67.4, "ωB97M-V in C-PCM": 88.7}, "range_over_the_methods_kJ_per_mol": 28.3, "that_range_as_percent_of_ωB97M-V's_barrier": 43, "by_ωB97M-V_it_runs": "from intermediate 1 to saddle 3", "its_parts_by_ωB97M-V_kJ_per_mol": {"energy_in_a_vacuum": 136.5, "the_continuum": -71.8, "zero_point_energy": 0.9, "thermal_enthalpy": -1.9, "minus_T_times_entropy": 2.6}, "the_same_rise_by_the_structures'_B3LYP-D4_kJ_per_mol": 60.4}, "rates": [{"celsius": 25, "barrier_by_ωB97M-V_kJ_per_mol": 66.3, "log10_of_the_rate_per_second_with_1_mol_per_L_of_etchant": {"ωB97M-V": 1.2, "PBE0-D3(BJ)": 2.2, "r²SCAN-D4": 1.7, "LC-ωPBE-D3(BJ)": 1.0, "ωB97M-V in C-PCM": -2.7}}, {"celsius": 80, "barrier_by_ωB97M-V_kJ_per_mol": 66.9, "log10_of_the_rate_per_second_with_1_mol_per_L_of_etchant": {"ωB97M-V": 3.0, "PBE0-D3(BJ)": 3.8, "r²SCAN-D4": 3.4, "LC-ωPBE-D3(BJ)": 2.8, "ωB97M-V in C-PCM": -0.3}}], "net_reaction": {"about": "That bond's reaction with the neutral reagent, between separate molecules in the continuum with no explicit water, each at 1 mol/L but for water, which is pure. Against eight measured equilibria, ωB97M-V's net reactions are 28 kJ/mol (109%) too favourable for the four in which HF replaces a borate's OH, and 6 (47%) off on average for the rest. Against the NBS tables (Wagman et al., J. Phys. Chem. Ref. Data 11, Suppl. 2, 1982), ωB97M-V in SMD hydrates a lone HF 14 kJ/mol (43%) too weakly, and a water 4 kJ/mol (16%) too strongly, which by itself makes the side with HF too high.", "smiles": "F + [O]=[Ta]([OH])([OH])[O][Ta](=[O])([OH])[OH] >> [O]=[Ta]([OH])([OH])[F] + [O]=[Ta]([OH])([OH])[OH]", "free_energy_at_25_C_kJ_per_mol": {"ωB97M-V": -27.2, "PBE0-D3(BJ)": -24.6, "r²SCAN-D4": -29.8, "LC-ωPBE-D3(BJ)": -27.6, "CCSD(T)": -17.4, "ωB97M-V in C-PCM": -20.1}, "energy_without_thermal_terms_by_ωB97M-V_kJ_per_mol": -15.5}, "other_saddles_or_held_points": {"about": "These are the structures' own B3LYP-D4 energies, with no thermal terms, above the reactants' complex. None is on the paths above.", "list": [{"between": ["the products' complex", "an intermediate with the bond whole, and a new group other than water on the metal"], "is_a_saddle": true, "energy_kJ_per_mol": 19.1, "changing_bonds_ang": ["O–Ta 3.27"]}, {"between": ["intermediate 2", "an intermediate with the bond whole, and a new group other than water on the metal"], "is_a_saddle": true, "energy_kJ_per_mol": 37.1, "changing_bonds_ang": ["O–H 1.21", "O–H 1.21"]}, {"between": ["intermediate 1", "an intermediate with the bond whole, and a new group other than water on the metal"], "is_a_saddle": true, "energy_kJ_per_mol": 53.4, "changing_bonds_ang": ["Ta–F 2.43", "F–H 1.11", "O–H 1.25"]}, {"between": ["the products' complex", "intermediate 1"], "is_a_saddle": true, "energy_kJ_per_mol": 54.7, "changing_bonds_ang": ["O–Ta 3.21"]}, {"between": ["the reactants' complex", "an intermediate with the bond whole, and a new group other than water on the metal"], "is_a_saddle": true, "energy_kJ_per_mol": 56.1, "changing_bonds_ang": ["Ta–F 3.16"]}, {"between": ["the reactants' complex", "intermediate 2"], "is_a_saddle": true, "energy_kJ_per_mol": 65.9, "changing_bonds_ang": ["Ta–F 3.40"]}]}, "starts_in_the_search": 30648, "doubts": ["Some of these results are doubtful; see the notes after them."], "series": ["MO(OH)₂–OMO(OH)₂, in which what changes is the element M", "TaO(OH)₂–OTaO(OH)₂ with each etchant"], "structures_ang": {"the separate cluster": ["O -0.142 1.440 -2.378", "Ta -0.532 1.682 -0.681", "O -2.404 2.093 -0.513", "O 0.510 3.146 0.005", "O -0.118 0.062 0.274", "Ta 0.558 -1.716 0.570", "O 1.246 -2.305 -0.937", "O -0.866 -2.887 1.118", "O 1.922 -1.690 1.924", "H -3.028 2.115 -1.255", "H 1.171 3.635 -0.509", "H -1.169 -3.655 0.610", "H 2.852 -1.922 1.772"], "the reactants' complex": ["O 0.798 2.673 0.139", "Ta -0.360 1.270 1.278", "O -1.548 2.739 1.688", "O -1.515 -0.196 1.902", "O 0.655 0.018 0.288", "Ta 0.899 -1.504 -0.959", "O -0.789 -0.839 -1.852", "O 2.178 -0.529 -1.960", "O 2.107 -2.504 0.189", "F 2.267 1.980 -1.622", "O 0.706 -3.096 -2.103", "O -0.719 -2.381 0.453", "O -1.592 1.254 -0.606", "O 0.729 1.463 2.850", "H -2.159 3.311 1.204", "H -2.374 -0.051 2.325", "H 2.255 0.479 -1.849", "H 1.921 -3.266 0.756", "H 1.457 2.376 -0.663", "H 0.024 -3.199 -2.782", "H 1.487 0.899 3.070", "H -0.421 -3.087 1.049", "H -2.554 1.307 -0.495", "H -1.388 0.430 -1.165", "H -1.111 -1.677 1.036", "H 0.506 3.588 0.016", "H -1.457 -1.455 -2.184"], "saddle 1": ["O 0.703 2.478 0.285", "Ta -0.558 1.172 1.257", "O -1.727 2.663 1.610", "O -1.913 -0.191 1.740", "O 0.492 -0.182 0.369", "Ta 1.199 -1.350 -0.999", "O -0.167 -0.424 -2.142", "O 2.983 -1.106 -0.232", "O 1.981 -1.951 -2.671", "F 2.116 1.776 -1.528", "O 0.495 -2.981 -0.376", "O -1.635 1.166 -0.741", "O -1.300 -2.838 1.529", "O 0.369 1.203 2.941", "H -2.237 3.323 1.122", "H 1.105 0.623 3.188", "H 3.771 -1.262 -0.773", "H 2.087 -1.578 -3.557", "H 1.515 2.095 -0.757", "H -0.206 -2.975 0.356", "H -2.116 -3.318 1.321", "H -1.734 2.041 -1.149", "H -2.853 0.013 1.849", "H -1.567 -1.884 1.605", "H -1.132 0.592 -1.404", "H 0.476 3.419 0.261", "H -0.149 -0.523 -3.105"], "intermediate 1": ["O 0.712 2.429 0.458", "Ta -0.863 0.998 1.331", "O -1.938 2.586 1.775", "O -2.003 -0.389 1.962", "O 0.392 -0.295 0.522", "Ta 1.423 -0.967 -0.922", "O -0.263 -0.184 -2.204", "O 0.446 -2.673 -0.995", "O 2.926 -1.661 0.067", "F 2.143 -1.387 -2.717", "O 2.125 0.874 -1.211", "O -1.648 1.174 -0.530", "O -1.729 -2.778 0.763", "O 0.165 1.263 2.963", "H -2.539 3.040 1.168", "H -1.929 -1.307 1.572", "H 0.298 -3.236 -1.769", "H 3.643 -1.117 0.425", "H 0.343 3.210 0.015", "H 2.475 1.207 -2.050", "H 0.750 2.004 3.172", "H -2.012 2.008 -0.860", "H -0.951 -2.757 0.155", "H -1.555 -3.516 1.367", "H -0.888 0.379 -1.627", "H 1.289 1.969 -0.218", "H -0.810 -0.873 -2.613"], "saddle 2": ["O 2.730 -0.325 2.219", "Ta 0.876 -0.127 1.584", "O 1.875 0.867 -0.168", "O -0.085 -0.903 3.070", "O -0.703 0.137 0.407", "Ta -1.500 -0.012 -1.497", "O 0.130 1.064 -2.052", "O -0.018 -1.826 -1.701", "O -1.915 -0.447 -3.362", "F -2.584 -1.510 -0.807", "O -2.355 1.705 1.281", "O 1.175 -1.854 0.603", "O 0.806 1.647 2.357", "O -2.689 1.309 -1.227", "H 1.263 0.968 -0.975", "H -0.461 -1.796 3.057", "H 0.650 -1.693 -2.392", "H -1.461 -1.138 -3.866", "H 0.476 0.916 -2.944", "H 1.391 2.417 2.360", "H -1.535 0.976 1.015", "H 0.498 -1.927 -0.841", "H 3.395 -0.914 1.835", "H -1.944 2.551 1.531", "H 2.002 -2.354 0.651", "H -2.714 1.803 0.336", "H 2.700 0.463 -0.477"], "intermediate 2": ["O -0.007 -0.314 -2.246", "Ta 0.228 1.418 -1.329", "O 2.113 1.291 -1.109", "O 0.189 2.312 -3.060", "O 0.150 0.459 0.567", "Ta 1.139 -1.299 1.366", "O 2.003 -2.842 2.150", "O -0.694 -1.841 1.916", "O 0.974 -2.013 -0.402", "F 1.156 -0.215 3.031", "O 2.845 -0.355 0.932", "O -1.969 1.097 -1.145", "O -2.517 -1.232 -0.087", "O -0.190 3.086 -0.437", "H 2.520 0.731 -0.394", "H 0.120 3.275 -3.130", "H -1.070 -1.598 2.775", "H 0.607 -1.517 -1.177", "H -0.609 0.728 1.106", "H 3.283 0.198 1.597", "H -0.997 3.619 -0.417", "H -2.469 1.778 -0.668", "H -3.406 -1.325 0.287", "H -2.227 0.206 -0.733", "H -1.895 -1.452 0.651", "H -0.831 -0.627 -2.648", "H 1.551 -3.569 2.602"], "saddle 3": ["O 0.634 -2.503 -2.180", "Ta 0.443 -1.742 -0.412", "O 2.233 -1.198 -0.136", "O 0.455 -3.454 0.487", "O -0.291 -0.045 -0.890", "Ta 0.990 2.508 0.367", "O 2.558 1.280 0.598", "O 1.668 4.042 0.912", "O 0.205 1.518 1.961", "F -0.915 3.114 0.144", "O 1.180 2.471 -1.583", "O -0.100 -1.012 1.610", "O -1.796 -2.255 -0.427", "O -2.649 1.161 -0.547", "H 2.432 -0.246 0.142", "H -0.208 -3.883 1.047", "H 0.014 -0.013 1.790", "H -0.606 1.893 2.337", "H -2.052 -3.182 -0.560", "H 3.067 1.326 1.422", "H 0.249 -1.500 2.371", "H 0.798 1.702 -2.037", "H 0.631 -1.964 -2.986", "H -2.407 -1.715 -0.954", "H -1.200 0.349 -0.799", "H -2.199 2.000 -0.311", "H -3.132 1.350 -1.366"], "the products' complex": ["O 0.728 -0.239 -1.697", "Ta -0.639 -1.519 -1.932", "O 0.435 -2.996 -2.556", "O -1.842 0.110 -0.966", "O -0.140 -1.977 0.167", "Ta 0.807 1.591 1.849", "O 1.211 -0.385 1.634", "O 2.594 1.702 2.663", "O -1.066 1.071 1.301", "F 0.002 1.555 3.649", "O 1.274 1.754 -0.087", "O -1.323 -0.914 -3.636", "O -2.197 -2.592 -1.511", "O 0.635 3.537 1.861", "H 1.378 -2.923 -2.765", "H -2.789 -0.074 -0.866", "H -1.685 0.772 1.982", "H -1.524 0.493 -0.077", "H 0.951 4.188 1.219", "H 2.119 -0.710 1.717", "H -0.956 -0.148 -4.104", "H 1.171 2.599 -0.548", "H 0.960 0.519 -1.082", "H -2.788 -2.604 -0.745", "H -0.790 -2.433 0.722", "H 0.398 -1.337 0.761", "H 3.078 0.958 3.046"]}, "notes_on_the_results": {"doubts": ["For saddle 3: the surface is so flat that the vibrations don't confirm it as a saddle."]}, "run_times": ["search by a learned potential (OrbMol-v2) plus a model of solvation, 3 runs (27 atoms): 565 to 897 s each on 32 vCPUs (AMD EPYC, Intel Xeon).", "convergence of saddles, with the descents to their ends, by B3LYP-D4 in C-PCM water, in PySCF, 21 runs (27 atoms): 325 to 2,179 s each on 16 vCPUs (AMD EPYC, Intel Xeon).", "relaxation of the lowest candidates by B3LYP-D4 in C-PCM water, in PySCF, 10 runs (27 atoms): 425 to 1,331 s each on 16 vCPUs (AMD EPYC, Intel Xeon).", "search by a learned potential (OrbMol-v2) plus a model of solvation, 5 runs (13 to 27 atoms): 142 to 2,080 s each on 16 vCPUs (AMD EPYC, Intel Xeon).", "vibrations by B3LYP-D4 in C-PCM water, in PySCF, 11 runs (27 atoms): 674 to 1,297 s each on 32 vCPUs (AMD EPYC, Intel Xeon).", "def2-TZVPD single points in PySCF, in four functionals in SMD water, and in ωB97M-V also in C-PCM and a vacuum, 17 runs (27 atoms): 942 to 1,719 s each on 8 vCPUs (AMD EPYC, Intel Xeon).", "relaxation of the lowest candidates by B3LYP-D4 in C-PCM water, in PySCF (13 atoms): 449 s on 8 vCPUs (AMD EPYC).", "vibrations by B3LYP-D4 in C-PCM water, in PySCF (13 atoms): 232 s on 16 vCPUs (AMD EPYC).", "relaxation of the lowest candidates by B3LYP-D4 in C-PCM water, in PySCF, 5 runs (2 to 14 atoms): 12 to 144 s each on 4 vCPUs (AMD EPYC).", "vibrations by B3LYP-D4 in C-PCM water, in PySCF, 5 runs (2 to 14 atoms): 7 to 233 s each on 4 vCPUs (AMD EPYC, Intel Xeon).", "def2-TZVPD single points in PySCF, in four functionals in SMD water, and in ωB97M-V also in C-PCM and a vacuum, 6 runs (2 to 14 atoms): 11 to 359 s each on 4 vCPUs (AMD EPYC).", "search by a learned potential (OrbMol-v2) plus a model of solvation, 3 runs (2 to 8 atoms): 11 to 170 s each on 4 vCPUs (AMD EPYC)."]}